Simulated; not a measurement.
{"formula": "Ti3Ni2Pd2As4", "space_group": "Pm", "property": "plasma frequency and Fermi velocity", "method": {"name": "r²SCAN", "program": "The DFT code and BoltzTraP2 26.3.1", "known_error": "In our tests on 28 metals, its plasma frequencies missed the measured ones by 13% in the median and were mostly too high, most of all in the magnets Fe and FeSn, at 1.7 and 2.6 times the measured."}, "notes": ["BoltzTraP2 interpolated the bands from 865 irreducible k-points. The sums over the Fermi surface are at 300 K, without spin–orbit coupling. The plasma frequency is Drude's, unscreened. All electrons are taken to have one mean free path λ, which isn't calculated. Correlations that make electrons heavier are left out."], "caution": "Some of these results are doubtful; see the notes after them.", "structure": {"cell": {"a": 6.272, "b": 3.721, "c": 7.379, "beta": 91.67}, "sites": [["Ti", "1a", 0, 0, 0], ["Ti", "1a", 0.4968, 0, 0.118], ["Ti", "1b", 0.5725, 0.5, 0.4925], ["Ni", "1b", 0.1824, 0.5, 0.2461], ["Ni", "1b", 0.6674, 0.5, 0.8666], ["Pd", "1a", 0.3982, 0, 0.7414], ["Pd", "1a", 0.8904, 0, 0.3821], ["As", "1a", 0.2907, 0, 0.4165], ["As", "1a", 0.8032, 0, 0.7027], ["As", "1b", 0.2736, 0.5, 0.9383], ["As", "1b", 0.785, 0.5, 0.1718]], "relaxed_in": "r²SCAN", "starting_structure": "a calculated one from the Open Quantum Materials Database"}, "values": {"plasma_frequency_eV": 1.02, "rms_fermi_velocity_1e5_m_per_s": 2.02, "resistivity_times_mean_free_path_1e-16_ohm_m2": 102, "lowest_plasma_frequency_eV": 0.8, "highest_plasma_frequency_eV": 1.16, "resistivity_times_mean_free_path_along_best_axis_1e-16_ohm_m2": 83.1, "resistivity_times_mean_free_path_along_worst_axis_1e-16_ohm_m2": 165}, "ground_state": {"method": "r²SCAN", "program": "dft", "energy_above_hull_meV_per_atom": 13, "magnetic_order": "none"}, "notes_on_the_results": {"notes": ["The plasma frequency is 1.16 eV at 18° from the normal to the bc plane, 1.07 along b and 0.80 at 18° from c, with a root mean square of 1.02. On their own k-mesh, these sums have 0.15 states per eV and atom at the Fermi level.", "The resistivity times λ is 83.1 × 10⁻¹⁶ Ω m² at 18° from the normal to the bc plane, 87.9 along b and 165 at 18° from c, with a harmonic mean of 102.", "In this method it has few carriers, whose number rests on a slight overlap of the bands, so these figures are only rough.", "The remaining notes are on the crystal's structure and ground state.", "The crystal lies 13 meV per atom above another structure of this formula, one from OQMD in space group Pm too but with its atoms arranged differently."]}, "run_times": {"this_property": ["r²SCAN single point with band energies, 5 runs (11 atoms, 256 k-points): from 12 s (bands at 124 k-points) to 82 s (bands at 335 k-points) on 16 vCPUs, summing to 3.8 min.", "BoltzTraP2, band interpolation and Boltzmann transport, 3 runs (11 atoms): from 3 s (4 bands, 124 irreducible k-points) to 7 s (5 bands, 865 irreducible k-points) on 4 vCPUs (AMD EPYC), summing to 13 s.", "Together these used 62 vCPU-minutes."]}}